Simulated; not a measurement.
{"material": "amorphous SiO₂/largely crystalline HfO₂ with an oxide layer of 75% Yb and 25% Ti", "family": "dipole layers between amorphous silica and largely crystalline hafnia", "design": {"dopant": "Ti", "codopant": "Yb", "share": 75}, "added_cations_1e14_per_cm2": {"Ti": 1.81, "Yb": 5.44}, "method": "Learned potentials made this structure. NEP89 quenched the two films, and PET-MAD relaxed them, and then, with every mass set to 25 u, melted the middle of the stack at 5000 K, held it at 3200 K for 4.5 ps, cooled it to 1400 K in 9 ps and then to 100 K, and relaxed it. r²SCAN in VASP at 420 eV (PAW, Γ point, dipole correction) then relaxed it for up to 12 steps, towards 0.12 eV/Å. Atoms tagged 0 stayed where the potentials put them, and those tagged 2 moved as one body. A threshold shift is the vacuum step of a blank, which is the same stack with a layer of HfO₂, less this stack's. The learned potential is poor for open 4f shells, so it melted Lu in place of Yb, and only the DFT relaxation tells the two apart. There Yb is trivalent, with its 4f electrons held in the core, so their levels are left out of the gap. Our DFT code has no PAW file of Eu, Gd or Yb with 4f in the core, so VASP calculated these cells. The undoped ones are our DFT code's.", "check_against_measurements": "This method missed its check: for six elements, differences between mean shifts were 0.32 V off, where 0.25 was allowed and predicting no change gives 0.44. That supports a large change's direction, and not its size. The other quantities are unchecked. Measured with Ti alone, in other stacks: about +0.25 V for 1 nm of its oxide (Maeng et al., Applied Physics Letters 96, 082905, 2010). No measured shift was compared for Yb.", "limits": "There is no silicon channel, gate metal or fixed charge, and the layer was put at the interface by hand. The potentials have no explicit long-range electrostatics. PET-MAD's energies favour large dipoles more than r²SCAN's do, so it probably exaggerates differences between layers. The slab's free faces can set its gap. The melt's height is fixed by an assumed volume for each oxide, which the added thickness mostly repeats.", "note": "This is one small glass. Its step scatters from glass to glass by 0.6 to 1.2 V, depending on the layer, so only the mean of many is a prediction. A state's shares are of its weight inside VASP's PAW spheres, and another division would give other shares.", "zero_of_the_shifts": "The blank only adds HfO₂ to HfO₂, which should shift nothing, yet its vacuum step lies 0.26 ± 0.05 V from that of the stack with no layer, for an unknown cause. So the zero of these shifts is unsure by about that much, and those from the blank were mostly more negative than the measured ones. This layer's mean shift is negative from the blank and positive from the stack with no layer, so the calculation doesn't show which way it moves a threshold.", "threshold_shift_of_all_cells_V": {"mean": -0.137, "standard_error": 0.068, "cells": 126, "mean_from_the_stack_with_no_layer": 0.123}, "r2SCAN": {"vacuum_step_hafnia_less_silica_eV": -1.652, "slab_gap_eV": 2.975, "highest_filled_state_shares": {"O": 0.93, "Si": 0.01, "Hf": 0.01, "Yb": 0.06, "Ti": 0.0}, "lowest_empty_state_shares": {"O": 0.09, "Si": 0.01, "Hf": 0.02, "Yb": 0.01, "Ti": 0.87}, "threshold_shift_V": -0.351, "largest_force_left_eV_per_angstrom": 0.078, "dopants": {"Ti": {"effective_coordination_number": 4.65, "oxygen_bond_angstrom": 1.892, "share_of_its_oxygens_on_Si": 0.4, "share_of_its_oxygens_on_Hf": 0.7}, "Yb": {"effective_coordination_number": 5.46, "oxygen_bond_angstrom": 2.187, "share_of_its_oxygens_on_Si": 0.38, "share_of_its_oxygens_on_Hf": 0.66}}, "Si_O_Si_bridges": 40, "oxygens_on_one_Si": 15, "O_O_bonds": 0}, "structure_from_the_learned_potentials": {"cell_angstrom": [10.5, 10.5, 30.0], "elements": "O O Si O Si Si Si O O O O Si O O O O O O O Si O Si O Si O Si Si O O Si O Si O O O O O Si O O Si O Si Si O O Si O O O O Si Si O O O Si O Si O O O O O O O O Si O Si Si O Hf O O Hf O Hf O O Hf O Hf O O O O O Hf Hf O O Hf O O O O Hf O O Hf O O O O O O O Hf Hf O O O O Hf O Hf O Hf Hf O O Hf Hf Hf O O Hf O O Hf O Hf O O O O Hf O Hf O O O O Yb O O O Ti O O O Yb Yb O O Ti O Yb O O Yb Yb O O", "tags": "011100011011011010010101011011011011110001000101111110110001100010011101221111111222212112211211212112111122122121222221122211212222211122112121111111111111111111111", "positions_angstrom": [[1.367, 3.552, 9.386], [1.365, 4.281, 11.911], [7.015, 4.669, 9.801], [5.715, 2.178, 11.404], [2.68, 0.043, 7.591], [1.785, 3.06, 7.89], [7.221, 2.867, 6.275], [4.748, 8.873, 13.687], [0.496, 7.349, 11.498], [1.906, 1.447, 7.823], [6.598, 9.492, 12.093], [3.606, 8.156, 12.72], [5.672, 4.278, 8.978], [5.227, 10.322, 16.988], [3.771, 6.552, 12.739], [3.459, 10.0, 8.937], [4.044, 1.331, 13.233], [0.466, 3.497, 6.965], [2.461, 7.602, 8.917], [0.892, 0.709, 15.482], [6.526, 1.433, 5.874], [4.366, 5.306, 13.59], [8.234, 2.994, 7.627], [7.666, 9.876, 10.924], [9.153, 5.465, 6.897], [7.106, 5.008, 12.646], [0.278, 0.964, 12.647], [6.089, 9.77, 7.108], [8.796, 8.746, 11.048], [6.412, 9.13, 13.677], [8.081, 5.749, 9.216], [10.418, 8.767, 11.124], [7.419, 2.042, 16.025], [5.876, 3.805, 6.488], [2.298, 8.607, 13.661], [0.144, 9.926, 12.236], [6.428, 5.268, 11.206], [1.674, 3.089, 10.921], [10.291, 7.312, 8.21], [7.688, 7.738, 7.686], [4.943, 3.433, 7.799], [1.32, 0.819, 13.937], [8.811, 6.591, 8.018], [9.366, 3.856, 6.745], [3.839, 0.305, 6.444], [3.688, 8.544, 11.138], [5.399, 0.698, 6.84], [3.21, 2.543, 10.932], [7.502, 3.354, 12.862], [8.03, 0.94, 11.253], [6.001, 5.451, 13.772], [1.342, 8.088, 14.886], [7.307, 2.368, 11.47], [5.242, 8.067, 8.898], [7.833, 3.346, 10.293], [3.217, 6.45, 18.706], [3.756, 8.474, 9.469], [8.5, 3.417, 5.356], [6.584, 8.789, 8.275], [6.432, 10.451, 14.699], [9.989, 4.509, 14.492], [1.533, 9.385, 7.295], [3.312, 3.668, 7.588], [7.314, 9.8, 9.324], [6.869, 1.104, 18.51], [0.505, 9.265, 9.688], [5.182, 1.82, 8.03], [9.748, 8.899, 17.032], [0.79, 1.787, 11.376], [4.283, 2.45, 12.132], [1.046, 8.33, 8.474], [0.189, 7.148, 14.353], [8.482, 9.554, 23.11], [4.984, 0.49, 24.637], [9.285, 7.461, 16.678], [4.973, 5.286, 19.292], [1.549, 6.713, 20.685], [10.288, 7.844, 20.507], [10.3, 9.06, 18.589], [4.906, 6.756, 20.687], [10.259, 2.546, 20.485], [10.23, 5.422, 22.829], [1.478, 4.303, 23.114], [3.232, 0.166, 22.826], [3.23, 5.414, 22.819], [8.565, 10.036, 17.039], [10.232, 0.171, 22.818], [1.867, 4.796, 17.114], [9.004, 2.911, 14.8], [6.732, 6.89, 24.211], [1.48, 0.488, 24.638], [4.703, 2.432, 16.118], [1.41, 5.193, 19.282], [1.477, 2.93, 24.588], [6.772, 6.338, 19.058], [8.48, 4.053, 20.942], [4.977, 2.932, 24.592], [6.266, 3.652, 16.728], [3.23, 2.888, 22.632], [3.586, 5.374, 15.0], [5.008, 10.409, 19.14], [8.479, 5.742, 24.644], [4.987, 4.025, 20.921], [10.22, 1.126, 18.937], [3.33, 9.219, 18.964], [1.546, 1.503, 20.722], [10.23, 8.145, 22.631], [6.731, 8.143, 22.628], [6.716, 7.829, 20.532], [10.232, 6.892, 24.216], [4.981, 5.74, 24.633], [4.807, 5.049, 17.203], [10.232, 2.895, 22.63], [8.662, 9.266, 20.88], [3.232, 6.887, 24.207], [3.231, 8.14, 22.623], [10.233, 1.638, 24.212], [6.733, 0.171, 22.82], [6.732, 1.636, 24.216], [3.289, 2.531, 20.564], [0.438, 9.484, 15.786], [8.482, 0.489, 24.638], [1.481, 9.554, 23.11], [3.232, 1.637, 24.216], [8.544, 5.293, 19.391], [10.229, 6.398, 19.018], [8.481, 8.184, 24.584], [3.226, 7.917, 20.477], [4.98, 8.182, 24.581], [8.483, 2.93, 24.586], [4.981, 4.299, 23.113], [6.732, 5.418, 22.822], [8.482, 4.306, 23.116], [1.416, 9.227, 20.893], [7.71, 4.582, 15.801], [8.495, 1.447, 20.719], [1.483, 8.182, 24.582], [4.982, 9.553, 23.11], [4.971, 9.243, 20.956], [8.517, 0.054, 19.282], [1.483, 5.741, 24.64], [10.303, 1.773, 15.934], [6.726, 2.892, 22.635], [6.738, 3.887, 18.68], [4.202, 0.459, 15.04], [2.286, 0.844, 16.291], [7.32, 8.011, 14.319], [3.22, 3.889, 19.073], [6.917, 0.362, 16.564], [4.982, 1.372, 20.58], [8.522, 6.752, 20.814], [3.292, 1.344, 18.745], [0.131, 5.696, 12.679], [8.598, 6.422, 14.99], [4.223, 3.904, 12.858], [2.259, 7.575, 16.109], [3.109, 5.99, 16.685], [8.462, 5.821, 12.813], [2.948, 2.774, 17.19], [1.448, 4.027, 20.959], [6.758, 9.199, 19.106], [1.567, 0.038, 19.166], [6.728, 2.592, 20.487], [10.214, 3.925, 18.994], [9.499, 1.668, 13.334]]}, "structure_after_r2SCAN": {"cell_angstrom": [10.5, 10.5, 30.0], "elements": "O O Si O Si Si Si O O O O Si O O O O O O O Si O Si O Si O Si Si O O Si O Si O O O O O Si O O Si O Si Si O O Si O O O O Si Si O O O Si O Si O O O O O O O O Si O Si Si O Hf O O Hf O Hf O O Hf O Hf O O O O O Hf Hf O O Hf O O O O Hf O O Hf O O O O O O O Hf Hf O O O O Hf O Hf O Hf Hf O O Hf Hf Hf O O Hf O O Hf O Hf O O O O Hf O Hf O O O O Yb O O O Ti O O O Yb Yb O O Ti O Yb O O Yb Yb O O", "tags": "011100011011011010010101011011011011110001000101111110110001100010011101221111111222212112211211212112111122122121222221122211212222211122112121111111111111111111111", "positions_angstrom": [[1.367, 3.552, 9.386], [1.545, 4.128, 11.92], [7.041, 4.64, 9.783], [5.854, 2.102, 11.298], [2.68, 0.043, 7.591], [1.785, 3.06, 7.89], [7.221, 2.867, 6.275], [4.911, 8.824, 13.666], [0.572, 7.282, 11.423], [1.906, 1.447, 7.823], [6.68, 9.464, 12.036], [3.782, 8.114, 12.672], [5.672, 4.278, 8.978], [5.499, 10.302, 16.863], [4.023, 6.519, 12.641], [3.459, 10.0, 8.937], [4.177, 1.267, 13.108], [0.466, 3.497, 6.965], [2.461, 7.602, 8.917], [1.117, 0.637, 15.353], [6.526, 1.433, 5.874], [4.517, 5.217, 13.473], [8.234, 2.994, 7.627], [7.752, 9.844, 10.884], [9.153, 5.465, 6.897], [7.246, 4.911, 12.62], [0.426, 0.883, 12.559], [6.089, 9.77, 7.108], [8.839, 8.668, 10.993], [6.579, 9.078, 13.611], [8.081, 5.749, 9.216], [10.455, 8.7, 11.109], [7.652, 2.027, 15.882], [5.876, 3.805, 6.488], [2.464, 8.547, 13.57], [0.171, 9.835, 12.248], [6.503, 5.209, 11.22], [1.8, 2.987, 10.856], [10.291, 7.312, 8.21], [7.688, 7.738, 7.686], [4.943, 3.433, 7.799], [1.512, 0.74, 13.808], [8.811, 6.591, 8.018], [9.366, 3.856, 6.745], [3.839, 0.305, 6.444], [3.759, 8.557, 11.118], [5.399, 0.698, 6.84], [3.346, 2.477, 10.782], [7.643, 3.267, 12.804], [8.181, 0.893, 11.21], [6.145, 5.291, 13.788], [1.518, 8.021, 14.78], [7.438, 2.314, 11.399], [5.242, 8.067, 8.898], [7.913, 3.332, 10.233], [3.51, 6.356, 18.544], [3.756, 8.474, 9.469], [8.5, 3.417, 5.356], [6.584, 8.789, 8.275], [6.656, 10.412, 14.588], [10.265, 4.468, 14.402], [1.533, 9.385, 7.295], [3.312, 3.668, 7.588], [7.314, 9.8, 9.324], [7.211, 0.995, 18.382], [0.505, 9.265, 9.688], [5.182, 1.82, 8.03], [9.999, 8.83, 16.877], [0.96, 1.643, 11.256], [4.413, 2.378, 11.994], [1.046, 8.33, 8.474], [0.36, 7.096, 14.234], [8.85, 9.389, 22.869], [5.352, 0.325, 24.396], [9.482, 7.401, 16.568], [5.301, 5.163, 19.07], [1.893, 6.588, 20.514], [10.651, 7.725, 20.3], [10.612, 8.966, 18.402], [5.262, 6.628, 20.445], [10.61, 2.411, 20.267], [10.598, 5.257, 22.588], [1.846, 4.138, 22.873], [3.6, 0.001, 22.585], [3.599, 5.249, 22.578], [8.859, 9.994, 16.869], [10.6, 0.006, 22.577], [2.12, 4.706, 16.994], [9.27, 2.89, 14.73], [7.1, 6.725, 23.97], [1.848, 0.323, 24.398], [4.909, 2.407, 15.912], [1.756, 5.085, 19.118], [1.846, 2.765, 24.348], [7.135, 6.185, 18.855], [8.812, 3.928, 20.689], [5.345, 2.767, 24.351], [6.462, 3.656, 16.457], [3.598, 2.723, 22.391], [3.669, 5.27, 14.84], [5.343, 10.294, 18.973], [8.847, 5.577, 24.404], [5.335, 3.901, 20.701], [10.554, 1.012, 18.742], [3.686, 9.112, 18.779], [1.894, 1.382, 20.493], [10.599, 7.98, 22.391], [7.099, 7.978, 22.387], [7.067, 7.687, 20.301], [10.6, 6.727, 23.976], [5.349, 5.576, 24.393], [5.087, 5.09, 16.963], [10.6, 2.73, 22.39], [9.015, 9.126, 20.674], [3.6, 6.722, 23.966], [3.599, 7.974, 22.382], [10.601, 1.473, 23.971], [7.101, 0.006, 22.58], [7.1, 1.471, 23.975], [3.635, 2.415, 20.336], [0.653, 9.411, 15.639], [8.851, 0.324, 24.397], [1.849, 9.388, 22.869], [3.6, 1.472, 23.976], [8.922, 5.204, 19.178], [10.599, 6.292, 18.821], [8.849, 8.019, 24.343], [3.572, 7.78, 20.261], [5.349, 8.017, 24.34], [8.851, 2.765, 24.345], [5.349, 4.134, 22.872], [7.1, 5.253, 22.581], [8.85, 4.14, 22.875], [1.773, 9.094, 20.666], [8.009, 4.538, 15.673], [8.845, 1.328, 20.531], [1.852, 8.017, 24.342], [5.351, 9.388, 22.869], [5.335, 9.092, 20.739], [8.858, -0.057, 19.122], [1.852, 5.576, 24.399], [10.559, 1.726, 15.825], [7.094, 2.727, 22.394], [6.884, 3.738, 18.403], [4.459, 0.412, 14.912], [2.515, 0.738, 16.163], [7.481, 7.933, 14.212], [3.576, 3.797, 18.856], [7.201, 0.345, 16.455], [5.312, 1.246, 20.385], [8.884, 6.629, 20.587], [3.622, 1.257, 18.536], [0.304, 5.588, 12.582], [8.807, 6.389, 14.872], [4.366, 3.842, 12.7], [2.432, 7.509, 16.006], [3.34, 5.932, 16.542], [8.613, 5.717, 12.754], [3.175, 2.703, 17.002], [1.822, 3.883, 20.745], [7.103, 9.081, 18.901], [1.922, -0.074, 18.946], [7.061, 2.473, 20.233], [10.578, 3.813, 18.805], [9.704, 1.676, 13.246]]}, "run_times": ["melt and quench of 2 cells with the learned potential PET-MAD, 64 runs (165 atoms): 2,220 to 6,643 s each on 4 vCPUs (AMD EPYC, Intel Xeon).", "r²SCAN relaxation in VASP, 127 runs (165 atoms): 1,233 to 15,288 s each on 16 vCPUs (AMD EPYC, Intel Xeon).", "HSE06 single point in VASP, 4 runs (165 atoms): 1,239 to 1,842 s each on 16 vCPUs (AMD EPYC, Intel Xeon)."]}